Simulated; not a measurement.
{"formula": "Pa2OsSi2", "space_group": "Immm", "property": "band gap", "method": {"name": "HSE06, without phonons or spin–orbit coupling", "program": "dft", "known_error": "In our tests HSE06 closed several narrow gaps, of up to 0.3 eV, and an optical one of 0.75 eV. A zero can also be false where the real crystal has a lower symmetry."}, "notes": ["The remaining notes are on the crystal's structure and ground state.", "Few compounds of Pa have been made, so a missing competing phase is likelier than usual.", "DFT can miss strong correlation in the 5f bands of protactinium, so the real states at the Fermi level may be quite different."], "structure": {"cell": {"a": 3.733, "b": 5.717, "c": 8.816}, "sites": [["Pa", "4i", 0, 0, 0.2742], ["Os", "2b", 0, 0.5, 0.5], ["Si", "4g", 0, 0.2883, 0]], "relaxed_in": "r²SCAN", "starting_structure": "a calculated one from the Open Quantum Materials Database"}, "values": {"band_gap_eV": 0.0, "band_gap_with_spin_orbit_eV": null}, "ground_state": {"method": "r²SCAN", "program": "dft", "energy_above_hull_meV_per_atom": 0, "band_gap_eV": 0.0, "band_gap_with_spin_orbit_eV": 0.0, "magnetic_order": "none"}, "notes_on_the_results": {"notes": ["HSE06 with spin–orbit coupling wasn't run, since so plain a metal would have no gap with it either."]}, "run_times": {"this_property": ["HSE06 single point with band energies (5 atoms, 147 k-points, bands at 16 k-points): 3.7 min on 16 vCPUs (Intel Xeon)."]}}